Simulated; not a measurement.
{"material": "amorphous SiO₂/largely crystalline HfO₂ with an oxide layer of 50% Ca and 50% Sm", "family": "dipole layers between amorphous silica and largely crystalline hafnia", "design": {"dopant": "Sm", "codopant": "Ca", "share": 50}, "added_cations_1e14_per_cm2": {"Ca": 3.63, "Sm": 3.63}, "method": "Learned potentials made this structure. NEP89 quenched the two films, and PET-MAD relaxed them, and then, with every mass set to 25 u, melted the middle of the stack at 5000 K, held it at 3200 K for 4.5 ps, cooled it to 1400 K in 9 ps and then to 100 K, and relaxed it. r²SCAN in our DFT code at 500 eV (PAW, Γ point, dipole correction) then relaxed it for up to 12 steps, towards 0.12 eV/Å. Atoms tagged 0 stayed where the potentials put them, and those tagged 2 moved as one body. The undoped stacks' and crystalline oxides' values were calculated beforehand in our DFT code, with the same PAW files. A threshold shift is the vacuum step of a blank, which is the same stack with a layer of HfO₂, less this stack's. The learned potential is poor for open 4f shells, so it melted Y in place of Sm, and only the DFT relaxation tells the two apart. There Sm is trivalent, with its 4f electrons held in the core, so their levels are left out of the gap.", "check_against_measurements": "This method missed its check: for six elements, differences between mean shifts were 0.32 V off, where 0.25 was allowed and predicting no change gives 0.44. That supports a large change's direction, and not its size. The other quantities are unchecked. No measured shift was compared for Ca. No measured shift was compared for Sm.", "limits": "There is no silicon channel, gate metal or fixed charge, and the layer was put at the interface by hand. The potentials have no explicit long-range electrostatics. PET-MAD's energies favour large dipoles more than r²SCAN's do, so it probably exaggerates differences between layers. The slab's free faces can set its gap. The melt's height is fixed by an assumed volume for each oxide, which the added thickness mostly repeats.", "note": "This is one small glass. Its step scatters from glass to glass by 0.6 to 1.2 V, depending on the layer, so only the mean of many is a prediction. A state's shares are as our DFT code divides it among the atoms, and another division would give other shares.", "caution": "Some of these results are doubtful; see the notes after them.", "zero_of_the_shifts": "The blank only adds HfO₂ to HfO₂, which should shift nothing, yet its vacuum step lies 0.26 ± 0.05 V from that of the stack with no layer, for an unknown cause. So the zero of these shifts is unsure by about that much, and those from the blank were mostly more negative than the measured ones.", "threshold_shift_of_all_cells_V": {"mean": -0.645, "standard_error": 0.078, "cells": 128, "mean_from_the_stack_with_no_layer": -0.38}, "r2SCAN": {"vacuum_step_hafnia_less_silica_eV": -2.154, "slab_gap_eV": 3.466, "highest_filled_state_shares": {"O": 0.93, "Si": 0.03, "Hf": 0.0, "Sm": 0.01, "Ca": 0.02}, "lowest_empty_state_shares": {"O": 0.4, "Si": 0.0, "Hf": 0.6, "Sm": 0.0, "Ca": 0.0}, "threshold_shift_V": 1.406, "largest_force_left_eV_per_angstrom": 1.162, "dopants": {"Ca": {"effective_coordination_number": 4.38, "oxygen_bond_angstrom": 2.348, "share_of_its_oxygens_on_Si": 0.6, "share_of_its_oxygens_on_Hf": 0.47}, "Sm": {"effective_coordination_number": 5.45, "oxygen_bond_angstrom": 2.318, "share_of_its_oxygens_on_Si": 0.6, "share_of_its_oxygens_on_Hf": 0.55}}, "Si_O_Si_bridges": 39, "oxygens_on_one_Si": 18, "O_O_bonds": 0}, "structure_from_the_learned_potentials": {"cell_angstrom": [10.5, 10.5, 29.0], "elements": "O Si Si O Si Si O O O O O O O O Si Si O Si O O Si O Si O O O O O O O O O Si Si Si Si O Si O O O O O O O O O Si Si Si O O Si O Si Si Si O O Si O Si O O O O O O O O Si O O O O Hf O Hf Hf O O Hf O O Hf O O O O O O O O O Hf O O O O Hf Hf O Hf Hf Hf O O Hf O Hf O O Hf Hf Hf O Hf O Hf Hf O Hf O O O O O O O O O O O O Hf O O Hf O O Hf Hf O O Sm O O O Ca Sm Ca O O O O Sm Sm Ca O O O Ca", "tags": "001111010100100111101010100001111000001110011111100001000101111000001001212112212111211222221112121212211222212222211212111111122121111222211212111111111111111111", "positions_angstrom": [[3.792, 8.636, 7.74], [7.759, 6.128, 6.007], [9.88, 1.219, 9.588], [6.753, 1.487, 12.852], [10.435, 8.798, 9.015], [1.115, 8.496, 11.879], [2.529, 9.743, 5.811], [3.996, 5.008, 9.906], [0.84, 8.974, 7.614], [9.596, 7.387, 9.049], [9.82, 1.981, 8.143], [0.315, 0.647, 6.123], [0.924, 8.736, 10.279], [5.934, 2.507, 5.717], [5.158, 8.145, 8.482], [6.433, 0.195, 11.917], [1.552, 2.64, 13.371], [3.176, 1.233, 9.157], [3.24, 0.021, 10.286], [5.305, 6.587, 8.099], [9.72, 2.73, 16.667], [7.894, 6.068, 7.618], [3.42, 3.947, 11.0], [7.062, 10.428, 5.671], [8.784, 2.094, 10.455], [6.581, 5.103, 5.559], [7.075, 1.338, 7.869], [5.059, 8.904, 5.434], [7.426, 7.683, 5.598], [4.907, 8.395, 10.062], [0.296, 7.309, 12.485], [6.24, 0.6, 10.327], [7.971, 3.518, 10.431], [0.003, 4.905, 6.146], [1.467, 10.311, 6.896], [2.9, 5.617, 5.94], [6.392, 8.9, 7.739], [5.436, 4.038, 6.024], [6.551, 3.119, 9.705], [2.152, 4.618, 11.834], [0.653, 1.232, 10.561], [0.161, 3.307, 5.993], [8.515, 2.015, 5.82], [7.799, 4.082, 11.915], [0.773, 9.863, 12.794], [2.636, 7.446, 18.729], [9.518, 10.142, 9.21], [1.615, 4.285, 13.366], [6.117, 1.641, 9.121], [7.073, 1.446, 6.25], [10.377, 5.223, 7.745], [4.625, 1.343, 8.448], [3.629, 8.592, 6.104], [8.761, 4.814, 9.752], [6.535, 8.962, 6.1], [9.963, 1.967, 6.523], [4.356, 5.309, 8.364], [0.7, 9.146, 20.02], [9.2, 5.596, 5.425], [3.066, 8.034, 17.265], [2.953, 2.562, 10.137], [4.008, 9.276, 11.084], [4.904, 10.032, 12.208], [1.372, 5.433, 5.472], [4.016, 4.548, 5.353], [2.956, 5.472, 7.566], [5.168, 4.098, 7.64], [2.117, 0.875, 7.97], [2.583, 9.633, 17.446], [3.246, 7.139, 5.532], [9.157, 5.873, 8.598], [7.597, 9.638, 12.128], [4.307, 7.396, 23.647], [0.34, 6.298, 19.541], [0.81, 10.21, 23.602], [6.04, 0.89, 19.742], [6.701, 0.76, 16.055], [0.809, 3.591, 22.112], [4.31, 8.842, 22.125], [7.403, 5.436, 14.369], [6.061, 5.006, 21.63], [2.674, 2.617, 18.974], [8.364, 3.004, 15.766], [2.811, 0.609, 14.674], [4.308, 3.59, 22.114], [9.94, 6.869, 16.899], [9.308, 1.453, 17.605], [6.061, 10.256, 21.64], [0.808, 4.956, 23.587], [7.807, 10.21, 23.601], [7.811, 4.957, 23.587], [2.559, 5.004, 21.631], [7.995, 1.0, 19.934], [4.668, 8.172, 17.092], [2.586, 9.919, 19.511], [7.806, 2.152, 23.643], [0.98, 3.783, 19.987], [7.806, 7.397, 23.646], [5.961, 2.501, 18.501], [6.058, 6.252, 23.217], [9.451, 7.654, 18.753], [4.307, 2.15, 23.645], [0.809, 8.844, 22.127], [8.172, 10.09, 16.727], [6.464, 2.722, 16.54], [2.56, 2.476, 21.83], [9.559, 7.729, 21.835], [7.809, 8.843, 22.126], [9.558, 10.256, 21.645], [6.051, 4.577, 19.287], [6.058, 7.729, 21.834], [2.558, 10.257, 21.643], [9.558, 6.251, 23.217], [9.557, 1.009, 23.226], [2.558, 6.252, 23.217], [8.222, 6.04, 18.888], [9.56, 4.635, 19.486], [0.809, 2.152, 23.642], [9.839, 0.398, 19.547], [6.058, 1.005, 23.224], [6.127, 10.166, 18.266], [2.299, 5.677, 19.589], [2.338, 4.649, 17.939], [3.867, 1.098, 19.648], [1.254, 1.14, 19.317], [3.229, 2.034, 17.19], [4.991, 2.841, 15.228], [9.558, 2.477, 21.831], [4.313, 10.208, 23.599], [7.509, 8.141, 17.203], [4.31, 4.956, 23.587], [7.82, 3.769, 20.041], [4.4, 9.011, 20.003], [9.628, 9.569, 18.094], [6.037, 8.155, 18.818], [9.559, 5.004, 21.63], [6.057, 2.477, 21.831], [7.807, 3.591, 22.112], [2.559, 7.73, 21.835], [5.274, 6.373, 19.239], [2.723, 2.473, 15.32], [2.558, 1.007, 23.225], [7.804, 8.514, 19.93], [0.809, 7.396, 23.646], [6.218, 3.586, 13.336], [0.287, 4.988, 13.955], [2.202, 7.427, 16.05], [9.352, 9.988, 15.216], [4.544, 10.489, 16.361], [2.089, 0.984, 12.156], [1.098, 9.465, 15.207], [2.818, 8.528, 11.895], [9.832, 4.141, 17.535], [0.708, 2.679, 16.001], [2.634, 4.483, 14.66], [1.078, 5.478, 16.158], [7.882, 6.01, 16.348], [9.051, 5.863, 12.787], [4.481, 3.487, 12.089], [6.452, 4.664, 17.298], [4.102, 3.903, 19.931], [9.008, 0.354, 13.15]]}, "structure_after_r2SCAN": {"cell_angstrom": [10.5, 10.5, 29.0], "elements": "O Si Si O Si Si O O O O O O O O Si Si O Si O O Si O Si O O O O O O O O O Si Si Si Si O Si O O O O O O O O O Si Si Si O O Si O Si Si Si O O Si O Si O O O O O O O O Si O O O O Hf O Hf Hf O O Hf O O Hf O O O O O O O O O Hf O O O O Hf Hf O Hf Hf Hf O O Hf O Hf O O Hf Hf Hf O Hf O Hf Hf O Hf O O O O O O O O O O O O Hf O O Hf O O Hf Hf O O Sm O O O Ca Sm Ca O O O O Sm Sm Ca O O O Ca", "tags": "001111010100100111101010100001111000001110011111100001000101111000001001212112212111211222221112121212211222212222211212111111122121111222211212111111111111111111", "positions_angstrom": [[3.792, 8.636, 7.74], [7.759, 6.128, 6.007], [9.884, 1.167, 9.554], [6.757, 1.416, 12.798], [10.426, 8.778, 8.991], [1.089, 8.425, 11.837], [2.529, 9.743, 5.811], [3.965, 4.986, 9.901], [0.84, 8.974, 7.614], [9.579, 7.376, 9.056], [9.82, 1.981, 8.143], [0.315, 0.647, 6.123], [0.923, 8.667, 10.245], [5.934, 2.507, 5.717], [5.158, 8.145, 8.482], [6.46, 0.116, 11.871], [1.418, 2.489, 13.31], [3.178, 1.207, 9.127], [3.309, -0.038, 10.203], [5.305, 6.587, 8.099], [9.734, 2.488, 16.431], [7.894, 6.068, 7.618], [3.317, 3.881, 10.914], [7.062, 10.428, 5.671], [8.79, 2.033, 10.417], [6.581, 5.103, 5.559], [7.075, 1.338, 7.869], [5.059, 8.904, 5.434], [7.426, 7.683, 5.598], [4.923, 8.32, 10.071], [0.361, 7.195, 12.472], [6.258, 0.522, 10.287], [7.997, 3.459, 10.389], [0.003, 4.905, 6.146], [1.467, 10.311, 6.896], [2.9, 5.617, 5.94], [6.392, 8.9, 7.739], [5.436, 4.038, 6.024], [6.541, 3.078, 9.728], [2.016, 4.496, 11.738], [0.67, 1.133, 10.48], [0.161, 3.307, 5.993], [8.515, 2.015, 5.82], [7.89, 3.986, 11.885], [0.651, 9.764, 12.724], [2.534, 6.66, 17.947], [9.492, 10.103, 9.169], [1.55, 4.115, 13.279], [6.112, 1.606, 9.118], [7.073, 1.446, 6.25], [10.377, 5.223, 7.745], [4.625, 1.343, 8.448], [3.629, 8.592, 6.104], [8.75, 4.786, 9.725], [6.535, 8.962, 6.1], [9.963, 1.967, 6.523], [4.356, 5.309, 8.364], [0.696, 8.476, 19.663], [9.2, 5.596, 5.425], [3.074, 7.649, 16.774], [2.874, 2.541, 10.03], [4.029, 9.234, 11.056], [4.932, 9.971, 12.181], [1.372, 5.433, 5.472], [4.016, 4.548, 5.353], [2.956, 5.472, 7.566], [5.168, 4.098, 7.64], [2.117, 0.875, 7.97], [2.509, 9.167, 17.157], [3.246, 7.139, 5.532], [9.157, 5.873, 8.598], [7.63, 9.582, 12.118], [4.23, 6.832, 23.302], [0.475, 5.75, 19.294], [0.732, 9.646, 23.257], [5.912, 0.39, 19.465], [6.646, 0.294, 15.831], [0.732, 3.026, 21.767], [4.232, 8.278, 21.78], [7.379, 5.305, 14.159], [5.984, 4.441, 21.286], [2.561, 2.076, 18.703], [8.425, 2.499, 15.424], [2.819, 0.419, 14.423], [4.231, 3.025, 21.769], [10.101, 6.897, 16.802], [9.327, 1.524, 17.696], [5.983, 9.691, 21.296], [0.731, 4.391, 23.242], [7.729, 9.645, 23.257], [7.734, 4.392, 23.242], [2.482, 4.44, 21.286], [7.812, 0.661, 19.83], [4.663, 7.818, 16.75], [2.488, 9.452, 19.19], [7.729, 1.588, 23.298], [0.88, 3.19, 19.645], [7.729, 6.832, 23.301], [5.871, 2.007, 18.202], [5.98, 5.687, 22.872], [9.632, 7.351, 18.687], [4.229, 1.586, 23.3], [0.732, 8.279, 21.782], [7.965, 9.46, 16.486], [6.523, 2.249, 16.287], [2.482, 1.911, 21.485], [9.482, 7.165, 21.491], [7.731, 8.278, 21.781], [9.48, 9.691, 21.301], [5.971, 4.021, 18.993], [5.98, 7.164, 21.489], [2.48, 9.692, 21.298], [9.48, 5.686, 22.872], [9.48, 0.444, 22.881], [2.481, 5.687, 22.872], [8.393, 5.737, 18.681], [9.558, 4.214, 19.145], [0.731, 1.588, 23.297], [9.633, 0.218, 19.31], [5.98, 0.44, 22.879], [6.119, 9.649, 18.021], [2.454, 5.126, 19.221], [2.341, 3.982, 17.645], [3.805, 0.585, 19.421], [1.194, 0.586, 19.093], [3.172, 1.439, 16.962], [4.967, 2.525, 15.146], [9.48, 1.912, 21.487], [4.235, 9.644, 23.254], [7.307, 7.594, 16.845], [4.232, 4.391, 23.243], [7.78, 3.355, 19.696], [4.249, 8.41, 19.636], [9.314, 9.329, 17.998], [5.942, 7.619, 18.51], [9.482, 4.44, 21.285], [5.979, 1.912, 21.486], [7.73, 3.027, 21.768], [2.482, 7.166, 21.49], [5.094, 5.808, 18.893], [2.708, 2.219, 15.191], [2.481, 0.442, 22.88], [7.662, 8.013, 19.66], [0.731, 6.832, 23.301], [6.147, 3.555, 13.217], [0.245, 4.834, 13.915], [2.314, 7.254, 15.416], [9.287, 9.664, 15.117], [4.446, 10.146, 16.0], [2.149, 0.82, 12.119], [0.972, 9.122, 14.972], [2.792, 8.576, 11.882], [9.773, 4.047, 17.047], [0.712, 2.225, 15.873], [2.655, 4.247, 14.515], [1.212, 5.349, 16.051], [8.152, 5.536, 16.16], [9.073, 5.782, 12.652], [4.327, 3.356, 12.018], [6.601, 4.177, 17.084], [4.01, 3.377, 19.624], [8.951, 0.376, 13.222]]}, "notes_on_the_results": {"known_limit": "Where our DFT code holds a lanthanide's 4f shell in the core, it uses pslibrary's PAW files with an added f projector. That projector was set by agreement with VASP, so a repeat in VASP isn't wholly independent. "}, "run_times": ["melt and quench of 2 cells with the learned potential PET-MAD, 64 runs (162 atoms): 2,143 to 5,808 s each on 4 vCPUs (AMD EPYC, Intel Xeon).", "r²SCAN relaxation in our DFT code, 128 runs (162 atoms): 126 to 911 s each on 16 vCPUs (AMD EPYC, Intel Xeon).", "HSE06 single point in our DFT code, 4 runs (162 atoms): 661 to 1,191 s each on 16 vCPUs (AMD EPYC, Intel Xeon)."]}